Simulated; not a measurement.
{"formula": "CrRh6Pt", "space_group": "P4/mmm", "property": "magnetic ground state among collinear orders", "method": {"name": "r²SCAN", "program": "dft", "known_error": "On metals of V to Ni other than oxides and halides in our tests, it told rightly whether a magnet has a net moment or is an antiferromagnet in 82 of 96, made strong magnets' net moments 14% too large on average, and gave moments to 13 of 22 that have no magnetic order. Its competing phases and elements may have used any of our builds. Put on one zero, their energies agreed within 0.13 meV per atom in nine of ten, but about one magnetic run in fifty ended in another state."}, "notes": ["The moments are spins alone, and a site's is that within a sphere whose radius is about 0.4 of its atom's shortest bond.", "A label such as Rh1 counts that element's sites, in the structure's order.", "The values with spin–orbit coupling rest on a further run, with no atom moved and the spins started along c. All the others leave it out.", "The polarisation is averaged over about 0.1 eV.", "Moments that are too large can reverse the polarisation's sign, as they do in iron.", "r²SCAN puts the magnetic metals Cr, Fe and Co too low in energy beside many of their compounds, so one that has been made can seem unstable, most of all where that element is among its competing phases.", "In our tests r²SCAN made most magnetic metals' net moments too large, a few by over half. A weak moment can be several times too large, and even a large one may not be real."], "caution": "Some of these results are doubtful; see the notes after them.", "values": {"magnetic_order": "ferrimagnetic", "kind_of_order_is_decided_in_this_method": true, "net_moment_μB_per_formula_unit": 0.4, "magnetisation_T": 0.042, "site_moments_μB": {"Cr": 2.6, "Rh1": -0.24, "Rh2": -0.43, "Rh3": -0.37, "Pt": -0.29}, "spin_polarisation_at_fermi_level_percent": 20, "with_spin_orbit": {"sizes_of_spin_moments_μB": {"Cr": 2.59, "Rh": {"from": 0.2, "to": 0.31}, "Pt": 0.22}, "net_spin_moment_μB_per_formula_unit": 0.96}, "without_it_on_the_same_k_points": {"sizes_of_spin_moments_μB": {"Cr": 2.59, "Rh": {"from": 0.2, "to": 0.32}, "Pt": 0.24}, "net_spin_moment_μB_per_formula_unit": 0.9}, "list_of_orders": [{"order": "parallel spins on Cr", "energy_meV_per_magnetic_atom": 0}, {"order": "spins opposed in none of the Cr–Cr pairs at 3.81 Å and half at 7.64 Å", "energy_meV_per_magnetic_atom": 22}, {"order": "spins opposed in none of the Cr–Cr pairs at 3.81 Å and all at 7.64 Å", "energy_meV_per_magnetic_atom": 33}, {"order": "spins opposed in all of the Cr–Cr pairs at 3.81 Å and all at 7.64 Å", "energy_meV_per_magnetic_atom": 47}]}, "structure": {"cell": {"a": 3.806, "c": 7.642}, "sites": [["Cr", "1a", 0, 0, 0], ["Rh", "1c", 0.5, 0.5, 0], ["Rh", "1d", 0.5, 0.5, 0.5], ["Rh", "4i", 0, 0.5, 0.2437], ["Pt", "1b", 0, 0, 0.5]], "relaxed_in": "r²SCAN", "starting_structure": "a calculated one from the Alexandria database"}, "ground_state": {"method": "r²SCAN", "program": "dft", "energy_above_hull_meV_per_atom": 27}, "notes_on_the_results": {"notes": ["By their coarse meshes of k-points, the list's energies can be several meV off.", "The sites' moments are largely cancelled by an opposed spin that is spread over the other atoms and between them.", "This is the lowest state found from nine collinear starts. The list's distances and energies, per Cr, are from rougher runs with fewer k-points, on the structure relaxed from parallel spins. With the two compared states relaxed and with the full k-points, the best other state whose large spins aren't parallel lies 7.2 meV per Cr higher. The list leaves out further states, from +86 up."]}}